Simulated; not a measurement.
{"formula": "IrPt2B2", "space_group": "C2/m", "property": "relaxed structure and formation energy", "method": {"name": "r²SCAN", "program": "our DFT code", "known_error": "On alloys and other crystals with few anions or none in our tests, it missed measured formation enthalpies by 0.05 eV per atom and volumes by 1.5% on average. Its competing phases and elements may have used any of our builds. Put on one zero, their energies agreed within 0.13 meV per atom in nine of ten, but about one magnetic run in fifty ended in another state."}, "notes": ["A learned potential took the relaxation's first steps, and DFT finished it. No distortion of lower symmetry was looked for, except any that an order of spins or orbitals brings, so the crystal may be unstable against one.", "The values with spin–orbit coupling rest on a further run, with no atom moved. All the others leave it out. In our tests on six compounds, our DFT code and VASP differed by 0.01 eV per atom on average in the coupling's effect on the formation energy.", "The hull is built from a list of measured and predicted phases of these elements, in the same method. Most of those were relaxed by a learned potential and then loosely by DFT, which in a few left the potential's cell as it was.", "In our tests the cohesive energies of 22 transition metals missed by 0.4 eV per atom on average, and a compound carries its elements' errors in proportion.", "The states at the Fermi level are averaged over about 0.1 eV.", "A label such as Pt1 counts that element's sites, in the structure's order.", "The formation energy is relative to fcc Ir, fcc Pt and α-rhombohedral B.", "Our list of phases has no other structure of this formula, so none was compared."], "structure": {"cell": {"a": 12.499, "b": 3.569, "c": 5.593, "beta": 102.45}, "sites": [["Ir", "4i", 0.2261, 0, 0.1945], ["Pt", "4i", 0.0972, 0, 0.7004], ["Pt", "4i", 0.4347, 0, 0.7526], ["B", "4i", 0.2551, 0, 0.5803], ["B", "4i", 0.3828, 0, 0.0819]], "relaxed_in": "r²SCAN", "before_relaxation": {"source": "a calculated one from the Alexandria database", "space_group": "C2/m", "cell": {"a": 12.619, "b": 3.58, "c": 5.638, "beta": 103.04}, "sites": [["Ir", "4i", 0.2259, 0, 0.1929], ["Pt", "4i", 0.0973, 0, 0.6981], ["Pt", "4i", 0.4348, 0, 0.7523], ["B", "4i", 0.2544, 0, 0.5797], ["B", "4i", 0.3826, 0, 0.081]]}}, "values": {"formation_energy_eV_per_atom": -0.2, "energy_above_hull_meV_per_atom": 75, "cohesive_energy_eV_per_atom": 6.37, "band_gap_eV": 0.0, "states_at_fermi_level_per_eV_per_atom": 0.28, "unenhanced_sommerfeld_coefficient_mJ_per_K2_per_mol_of_atoms": 0.67, "density_g_per_cm3": 16.47, "volume_Å3_per_atom": 12.18, "magnetic_order": "none", "formation_energy_with_spin_orbit_eV_per_atom": -0.169, "band_gap_with_spin_orbit_eV": 0.0, "states_at_fermi_level_with_spin_orbit_per_eV_per_atom": 0.29, "dimensions_of_bonding": 3, "is_polar": false, "nearest_neighbours_Å": {"B–B": 1.99, "Pt–B": 2.08, "Ir–B": 2.11}, "neighbours": {"Ir": "6 B (4 at 2.11 to 2.18 and 2 at 2.55 Å), 5 Pt (2 at 2.75, 2 at 2.80 and 1 at 2.88 Å) and 2 Ir at 2.97 Å", "Pt1": "3 B (2 at 2.14 and 1 at 2.22 Å), 3 Pt (2 at 2.77 and 1 at 2.93 Å) and 3 Ir (2 at 2.80 and 1 at 2.88 Å)", "Pt2": "3 B (1 at 2.08, 1 at 2.24 and 1 at 2.27 Å), 2 Ir at 2.75 Å and 3 Pt (2 at 2.77 and 1 at 2.89 Å)", "B1": "2 B at 1.99 Å, 3 Ir (1 at 2.11 and 2 at 2.17 Å) and 2 Pt at 2.22 and 2.24 Å", "B2": "4 Pt (1 at 2.08, 2 at 2.14 and 1 at 2.27 Å) and 3 Ir (1 at 2.18 and 2 at 2.55 Å)"}, "lowest_mixture_of_other_formulas": [{"formula": "Pt2B", "space_group": "Pnnm", "share_of_atoms": 0.6, "formation_energy_eV_per_atom": -0.285, "structure_is_by_analogy": true}, {"formula": "IrB", "space_group": "Cmcm", "share_of_atoms": 0.4, "formation_energy_eV_per_atom": -0.26, "structure_is_by_analogy": true}], "energy_above_that_mixture_meV_per_atom": 75}, "notes_on_the_results": {"notes": ["No lower state came from starting with parallel or opposed spins.", "Its electrons could fill whole bands, but these overlap the next by at least 1.53 eV."]}, "run_times": {"relaxation_and_ground_state": ["The learned potential PET-MAD, first guess at the structure, which DFT may not use (10 atoms): 14 s on 4 vCPUs (AMD EPYC).", "Our DFT code, r²SCAN single point, 3 runs (10 atoms): from 11 s (320 k-points, light settings) to 12 s (288 k-points, light settings) on 4 vCPUs (AMD EPYC), summing to 35 s.", "Our DFT code, r²SCAN single point, 9 runs: from 8 s (10 atoms, 288 k-points, spin-polarised, light settings) to 27 s (20 atoms, 144 k-points, spin-polarised, light settings) on 16 vCPUs (AMD EPYC), summing to 1.9 min.", "Our DFT code, r²SCAN relaxation (10 atoms, 360 k-points, 8 steps): 12 s on 16 vCPUs (AMD EPYC).", "Our DFT code, r²SCAN single point with band energies (10 atoms, 392 k-points, bands at 482 k-points): 14 s on 16 vCPUs (AMD EPYC).", "Our DFT code, r²SCAN single point with density of states (10 atoms, 196 k-points, 1,568-point k-mesh for the density of states): 14 s on 16 vCPUs (AMD EPYC).", "Our DFT code, r²SCAN+SOC single point with density of states (10 atoms, 196 k-points, 1,568-point k-mesh for the density of states): 35 s on 16 vCPUs (AMD EPYC).", "Together these used 54 vCPU-minutes."]}}